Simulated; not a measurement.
{"formula": "BaMn(SO4)2", "space_group": "P321", "property": "dielectric response", "method": {"name": "r²SCAN+U (U = 1.7 eV on Mn) finite displacements for the vibrations and the Born charges, by forces and Berry phases, and HSE06 perturbation theory for the electronic permittivity, at 0 K, in its magnetic order", "program": "dft", "known_error": "In our tests of this method on magnetic insulators in which HSE06 gave a value, most of them with a U, the electronic permittivity was typically 5% from the measured one (12 crystals, whose mean errors reached 10%), and the static one typically 7% (15, many measured at room temperature, whose mean errors reached 21%)."}, "notes": ["Perturbation theory here doesn't take r²SCAN with spin, so the electronic permittivity is HSE06's, on the same structure.", "The indices and the reflectance, at normal incidence, hold well below the gap and above the vibrations, and the polarisability is by Clausius and Mossotti's relation. A single permittivity is a mean over directions, and the single index and the reflectance follow from the mean electronic permittivity. The principal indices are listed lowest first, and the birefringence is their spread.", "Tensors have x along a and y in the plane of a and b, and a Born tensor is that of the atom at its site's listed position, with a row for each direction of the field. An element's sites are numbered in the structure's order.", "The listed frequencies are harmonic, at Γ and transverse, with each degenerate set given once. Stability away from Γ wasn't calculated.", "The static permittivity is for a cell that keeps its shape, so it leaves out any part from a piezoelectric strain.", "The remaining notes are on the crystal's structure and ground state.", "In our tests on oxides of divalent Mn or Ni, the gap in r²SCAN with a U was mostly too narrow, by up to 1.8 eV.", "r²SCAN+U can choose the wrong magnetic order, or give one to a crystal that really has none."], "caution": "The crystal's structure or ground state is in some doubt; see the notes after the results.", "structure": {"cell": {"a": 5.106, "c": 7.653}, "sites": [["Ba", "1a", 0, 0, 0], ["Mn", "1b", 0, 0, 0.5], ["S", "2d", "1/3", "2/3", 0.2519], ["O", "2d", "1/3", "2/3", 0.0582], ["O", "6g", 0.112, 0.7527, 0.3128]], "relaxed_in": "r²SCAN+U (U = 1.7 eV on Mn)", "starting_structure": "a calculated one, made by putting other elements into a structure from the Materials Project or the Crystallography Open Database and relaxing it with the learned potential PET-OMat"}, "values": {"static_permittivity": 7.56, "electronic_permittivity": 2.56, "ionic_permittivity": 5.0, "refractive_index": 1.6, "principal_refractive_indices": [1.594, 1.601, 1.601], "birefringence": 0.007, "reflectance_below_the_gap": 0.053, "electronic_polarisability_Å3_per_formula_unit": 14.1, "static_permittivity_tensor": [[8.03, 0, 0], [0, 8.03, 0], [0, 0, 6.62]], "electronic_permittivity_tensor": [[2.56, 0, 0], [0, 2.56, 0], [0, 0, 2.54]], "born_charges_e": [{"site": "Ba", "mean": 2.66, "tensor": [[2.68, 0, 0], [0, 2.68, 0], [0, 0, 2.64]]}, {"site": "Mn", "mean": 2.68, "tensor": [[2.53, 0, 0], [0, 2.53, 0], [0, 0, 2.98]]}, {"site": "S", "mean": 3.64, "tensor": [[3.85, 0.27, 0], [-0.27, 3.85, 0], [0, 0, 3.21]]}, {"site": "O1", "mean": -1.53, "tensor": [[-1.27, -0.03, 0], [0.03, -1.27, 0], [0, 0, -2.04]]}, {"site": "O2", "mean": -1.59, "tensor": [[-2.29, 0.56, 0.49], [0.61, -1.17, -0.17], [0.43, -0.18, -1.32]]}], "infrared_active_frequencies_cm-1": [81, 90, 105, 131, 140, 167, 201, 272, 436, 447, 592, 617, 621, 1011, 1096, 1102, 1113], "permittivity_that_each_adds": [0.14, 0.76, 0.29, 0.39, 0.57, 1.11, 0.83, 0.32, 0.0, 0.01, 0.06, 0.06, 0.01, 0.0, 0.1, 0.12, 0.23], "other_optical_frequencies_cm-1": [134, 206, 610, 1012, 1176], "highest_polar_longitudinal_frequency_cm-1": 1216}, "ground_state": {"method": "r²SCAN+U", "program": "dft", "energy_above_hull_meV_per_atom": 18, "magnetic_order": "ferromagnetic", "kind_of_order_is_decided_in_this_method": false}, "notes_on_the_results": {"notes": ["Of the 5.00 that the ions add to the mean permittivity, 1.11 comes from the vibration at 167 cm⁻¹ (kinetic energy 62% O, 24% Mn and 14% S), 0.83 from that at 201 cm⁻¹ (58% O and 36% Mn) and 0.76 from that at 90 cm⁻¹ (46% Ba, 33% O and 12% Mn). The lowest vibration that adds 0.1 or more is at 81 cm⁻¹ (64% O, 15% Ba and 12% S), and adds 0.14. The polar vibrations' mean frequency, weighted by what each adds and taken over inverse squares, is 139 cm⁻¹.", "The lowest optical vibration's kinetic energy is 64% O, 15% Ba and 12% S, and the highest one's 56% O and 44% S.", "For comparison, the crystal was relaxed again and calculated wholly in PBEsol, with a U of 3.9 eV on Mn. Its volume there is 0.5% smaller. Its gap on the k-mesh is then 4.96 eV. That gives a mean electronic permittivity of 2.78 and a static one of 8.60, with the lowest vibration at 79 cm⁻¹. That relaxation, and any run in PBEsol with phonons or Berry phases, count in this record's times, but not in its values.", "The remaining notes are on the crystal's structure and ground state.", "The magnetic order is undecided, since the lowest states are too close to rank with confidence.", "The gap depends on the order: in r²SCAN+U and on the same k-points, another state, with opposed spins and no net moment, has a gap that is 0.10 eV wider."]}, "run_times": {"this_property": ["r²SCAN+U finite-difference Γ-point phonons with their ground state (12 atoms, 75 k-points, spin-polarised): 75 s on 16 vCPUs (Intel Xeon).", "r²SCAN+U single point with Berry-phase polarisation (12 atoms, 75 k-points, spin-polarised): 11 s on 4 vCPUs (Intel Xeon).", "r²SCAN+U single point with Berry-phase polarisation, 12 runs (12 atoms, 75 k-points, spin-polarised): 4 to 10 s each on 16 vCPUs, summing to 93 s.", "HSE06 single point (12 atoms, 18 k-points, spin-polarised): 13 s on 16 vCPUs (Intel Xeon).", "HSE06 DFPT permittivity and Born charges with their ground state (12 atoms, 18 k-points, further k-points of its own for the field's response, spin-polarised): 46 s on 16 vCPUs (AMD EPYC).", "PBEsol+U single point, 2 runs (12 atoms, spin-polarised): 14 s (288 k-points) and 16 s (75 k-points) on 4 vCPUs.", "PBEsol+U relaxation (12 atoms, 75 k-points, spin-polarised, 6 steps): 19 s on 4 vCPUs (Intel Xeon 6975P-C).", "PBEsol+U single point with band energies, 3 runs (12 atoms, 288 k-points, spin-polarised): from 28 s (bands at 13 k-points) to 36 s (bands at 60 k-points) on 4 vCPUs (Intel Xeon 6975P-C), summing to 92 s.", "PBEsol+U DFPT Γ-point phonons, permittivity and Born charges with their ground state (12 atoms, 75 k-points, further k-points of its own for the field's response, spin-polarised): 46 s on 16 vCPUs (Intel Xeon).", "Together these used 83 vCPU-minutes."]}}